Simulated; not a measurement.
{"material": "amorphous SiO₂/largely crystalline HfO₂ with an oxide layer of 75% Ge and 25% Zr", "family": "dipole layers between amorphous silica and largely crystalline hafnia", "design": {"dopant": "Zr", "codopant": "Ge", "share": 75}, "added_cations_1e14_per_cm2": {"Ge": 5.44, "Zr": 1.81}, "method": "Learned potentials made this structure. NEP89 quenched the two films, and PET-MAD relaxed them, and then, with every mass set to 25 u, melted the middle of the stack at 5000 K, held it at 3200 K for 4.5 ps, cooled it to 1400 K in 9 ps and then to 100 K, and relaxed it. r²SCAN at 500 eV (PAW, Γ point, dipole correction) then relaxed it for up to 12 steps, towards 0.12 eV/Å. Atoms tagged 0 stayed where the potentials put them, and those tagged 2 moved as one body. The undoped stacks' and crystalline oxides' values were calculated beforehand in the DFT code, with the same PAW files. A threshold shift is the vacuum step of a blank, which is the same stack with a layer of HfO₂, less this stack's.", "check_against_measurements": "This method missed its check: for six elements, differences between mean shifts were 0.32 V off, where 0.25 was allowed and predicting no change gives 0.44. That supports a large change's direction, and not its size. The other quantities are unchecked. No measured shift was compared for Ge. No measured shift was compared for Zr.", "limits": "There is no silicon channel, gate metal or fixed charge, and the layer was put at the interface by hand. The potentials have no explicit long-range electrostatics. PET-MAD's energies favour large dipoles more than r²SCAN's do, so it probably exaggerates differences between layers. The slab's free faces can set its gap. The melt's height is fixed by an assumed volume for each oxide, which the added thickness mostly repeats.", "note": "This is one small glass. Its step scatters from glass to glass by 0.6 to 1.2 V, depending on the layer, so only the mean of many is a prediction. A state's shares are as the DFT code divides it among the atoms, and another division would give other shares.", "zero_of_the_shifts": "The blank only adds HfO₂ to HfO₂, which should shift nothing, yet its vacuum step lies 0.26 ± 0.05 V from that of the stack with no layer, for an unknown cause. So the zero of these shifts is unsure by about that much, and those from the blank were mostly more negative than the measured ones. This layer's mean shift is negative from the blank and positive from the stack with no layer, so the calculation doesn't show which way it moves a threshold.", "threshold_shift_of_all_cells_V": {"mean": -0.076, "standard_error": 0.07, "cells": 124, "mean_from_the_stack_with_no_layer": 0.179}, "r2SCAN": {"vacuum_step_hafnia_less_silica_eV": -1.859, "slab_gap_eV": 3.819, "highest_filled_state_shares": {"Si": 0.0, "O": 0.95, "Hf": 0.04, "Ge": 0.0, "Zr": 0.01}, "lowest_empty_state_shares": {"Si": 0.0, "O": 0.41, "Hf": 0.56, "Ge": 0.02, "Zr": 0.0}, "threshold_shift_V": -0.283, "largest_force_left_eV_per_angstrom": 0.061, "dopants": {"Ge": {"effective_coordination_number": 3.9, "oxygen_bond_angstrom": 1.755, "share_of_its_oxygens_on_Si": 0.19, "share_of_its_oxygens_on_Hf": 0.57}, "Zr": {"effective_coordination_number": 5.06, "oxygen_bond_angstrom": 2.045, "share_of_its_oxygens_on_Si": 0.4, "share_of_its_oxygens_on_Hf": 0.5}}, "Si_O_Si_bridges": 43, "oxygens_on_one_Si": 10, "O_O_bonds": 0}, "structure_from_the_learned_potentials": {"cell_angstrom": [10.5, 10.5, 29.0], "elements": "Si Si O O O Si O Si Si O O Si O O Si O O O O O O Si O O Si Si Si Si O O O Si O O O O Si O Si O O O O O Si O O O Si O O Si O Si O O Si O O O Si O Si O O O O O Si O Si O Hf O Hf O O O O O O O O O Hf Hf Hf Hf O O O O O O O Hf Hf Hf O O O O O Hf Hf O O O O Hf O Hf O O O Hf O Hf Hf O Hf O O Hf O O O O Hf Hf Hf O Hf O O O O O Hf O Hf O O O Ge Zr Ge Ge O O O O O Ge O O Zr O O Ge Ge O O O O O O O", "tags": "110100111011100001001011010000100110001000000011011111000101111100111011111111111121212121222112112221222221222212122122121212212121112121111222111111111111111111111111", "positions_angstrom": [[9.373, 5.495, 12.577], [5.781, 7.553, 9.478], [6.332, 1.3, 5.148], [1.891, 1.353, 14.109], [5.314, 8.679, 8.356], [4.929, 1.329, 6.002], [4.492, 2.363, 11.57], [7.822, 3.947, 10.525], [2.283, 10.479, 13.279], [9.841, 3.925, 6.875], [6.259, 3.983, 10.889], [7.956, 1.27, 12.038], [2.367, 9.468, 14.533], [1.359, 10.039, 5.395], [8.41, 9.022, 7.342], [3.289, 8.158, 5.575], [5.456, 6.79, 6.371], [8.437, 5.238, 11.277], [3.045, 9.826, 7.588], [9.927, 9.384, 6.913], [4.535, 6.646, 9.953], [8.284, 3.799, 7.337], [2.574, 1.532, 10.005], [0.2, 6.143, 11.89], [10.483, 0.13, 6.04], [0.337, 9.558, 10.947], [7.74, 1.018, 5.922], [6.879, 6.454, 7.066], [4.402, 2.863, 6.082], [0.426, 1.409, 6.91], [0.254, 0.383, 9.98], [3.821, 6.833, 6.354], [3.861, 0.31, 5.312], [5.789, 3.584, 13.654], [9.699, 4.1, 13.288], [8.003, 7.577, 6.737], [0.567, 2.962, 7.301], [3.082, 6.84, 7.832], [0.992, 1.88, 10.102], [7.867, 2.301, 6.909], [8.279, 9.181, 8.934], [9.19, 0.723, 5.169], [6.716, 6.516, 8.685], [3.444, 5.372, 5.728], [4.472, 10.071, 8.361], [1.948, 3.514, 6.727], [6.877, 1.436, 13.214], [4.537, 0.033, 9.919], [2.856, 9.693, 5.958], [8.65, 6.338, 13.784], [8.383, 2.562, 11.177], [3.431, 5.846, 9.056], [6.656, 8.196, 10.688], [6.55, 2.392, 14.501], [8.104, 3.951, 8.929], [0.556, 2.949, 8.92], [3.469, 4.04, 6.677], [9.31, 8.992, 11.234], [7.447, 10.14, 6.704], [9.289, 0.721, 12.809], [5.242, 3.692, 12.111], [3.539, 0.167, 12.3], [1.499, 6.791, 11.19], [7.571, 9.975, 16.916], [3.98, 4.497, 8.182], [5.157, 0.792, 7.536], [2.142, 5.767, 10.058], [7.37, 0.179, 10.996], [3.8, 1.049, 10.95], [7.414, 4.981, 6.641], [7.887, 9.246, 10.481], [1.086, 10.101, 12.269], [9.409, 9.388, 17.787], [10.079, 10.298, 15.283], [7.731, 1.274, 19.771], [4.476, 2.192, 18.113], [5.965, 0.368, 19.346], [9.429, 5.817, 20.02], [10.243, 8.376, 13.603], [2.669, 7.924, 20.245], [1.92, 5.506, 19.505], [9.329, 2.544, 20.244], [2.39, 9.549, 23.843], [4.227, 4.62, 19.225], [2.387, 2.865, 22.318], [2.377, 3.718, 18.353], [5.887, 8.114, 22.323], [0.436, 1.6, 19.409], [4.138, 6.71, 21.837], [3.92, 10.099, 18.132], [9.389, 9.545, 23.848], [7.637, 9.232, 22.031], [2.387, 1.488, 23.79], [8.239, 8.166, 18.784], [2.55, 7.052, 12.426], [4.14, 0.199, 23.415], [5.611, 0.421, 17.19], [7.603, 6.61, 19.641], [2.388, 6.739, 23.793], [0.638, 9.232, 22.028], [0.641, 6.711, 21.836], [7.575, 9.31, 14.108], [0.638, 3.982, 22.025], [5.888, 2.865, 22.318], [7.639, 0.198, 23.416], [2.386, 4.297, 23.844], [7.636, 6.712, 21.837], [7.493, 2.38, 18.015], [4.137, 1.461, 21.834], [7.638, 5.448, 23.416], [0.64, 1.46, 21.832], [9.388, 2.864, 22.317], [9.516, 7.855, 16.222], [5.889, 4.293, 23.847], [5.778, 7.468, 20.158], [4.138, 5.449, 23.418], [7.639, 1.46, 21.833], [2.318, 8.949, 18.547], [0.639, 5.448, 23.415], [9.388, 6.735, 23.79], [0.827, 8.376, 15.236], [4.138, 3.983, 22.03], [9.332, 0.01, 19.564], [9.388, 8.114, 22.322], [3.165, 4.557, 16.737], [4.141, 9.235, 22.026], [9.388, 1.484, 23.786], [6.785, 5.357, 18.414], [2.389, 8.115, 22.32], [3.832, 1.028, 19.648], [0.639, 0.199, 23.414], [1.971, 0.046, 19.736], [4.05, 6.519, 19.709], [0.435, 7.956, 18.959], [5.887, 9.543, 23.852], [2.405, 2.575, 20.132], [9.389, 4.295, 23.845], [1.07, 9.512, 17.049], [5.878, 3.622, 18.541], [5.257, 9.381, 15.959], [1.08, 1.025, 16.089], [5.889, 1.483, 23.785], [7.639, 3.983, 22.028], [5.885, 6.734, 23.793], [3.202, 6.22, 16.285], [9.19, 3.154, 16.778], [6.854, 8.839, 15.641], [0.513, 6.444, 19.874], [6.982, 7.112, 15.889], [1.165, 8.229, 10.474], [10.009, 1.122, 17.517], [2.053, 1.734, 17.66], [7.881, 2.858, 15.293], [3.308, 5.754, 13.339], [9.056, 5.108, 16.479], [5.635, 1.672, 15.627], [0.865, 3.117, 13.446], [3.557, 7.222, 17.772], [1.596, 6.708, 15.858], [8.585, 6.47, 15.54], [9.232, 9.784, 13.815], [4.112, 6.381, 14.779], [0.228, 2.731, 15.491], [2.156, 4.521, 13.75], [0.369, 3.478, 18.34], [4.317, 5.007, 12.152], [6.142, 2.831, 20.271], [0.831, 2.563, 11.546]]}, "structure_after_r2SCAN": {"cell_angstrom": [10.5, 10.5, 29.0], "elements": "Si Si O O O Si O Si Si O O Si O O Si O O O O O O Si O O Si Si Si Si O O O Si O O O O Si O Si O O O O O Si O O O Si O O Si O Si O O Si O O O Si O Si O O O O O Si O Si O Hf O Hf O O O O O O O O O Hf Hf Hf Hf O O O O O O O Hf Hf Hf O O O O O Hf Hf O O O O Hf O Hf O O O Hf O Hf Hf O Hf O O Hf O O O O Hf Hf Hf O Hf O O O O O Hf O Hf O O O Ge Zr Ge Ge O O O O O Ge O O Zr O O Ge Ge O O O O O O O", "tags": "110100111011100001001011010000100110001000000011011111000101111100111011111111111121212121222112112221222221222212122122121212212121112121111222111111111111111111111111", "positions_angstrom": [[9.232, 5.479, 12.463], [5.75, 7.538, 9.465], [6.332, 1.3, 5.148], [1.827, 1.358, 13.951], [5.314, 8.679, 8.356], [4.929, 1.329, 6.002], [4.349, 2.308, 11.551], [7.686, 3.942, 10.477], [2.183, 10.452, 13.193], [9.841, 3.925, 6.875], [6.101, 3.907, 10.729], [7.842, 1.272, 11.97], [2.141, 9.532, 14.533], [1.359, 10.039, 5.395], [8.41, 9.022, 7.342], [3.289, 8.158, 5.575], [5.456, 6.79, 6.371], [8.209, 5.262, 11.234], [3.045, 9.826, 7.588], [9.927, 9.384, 6.913], [4.505, 6.639, 9.945], [8.284, 3.799, 7.337], [2.481, 1.405, 9.993], [0.046, 6.076, 11.705], [10.483, 0.13, 6.04], [0.231, 9.548, 10.854], [7.74, 1.018, 5.922], [6.879, 6.454, 7.066], [4.402, 2.863, 6.082], [0.426, 1.409, 6.91], [0.13, 0.364, 9.893], [3.821, 6.833, 6.354], [3.861, 0.31, 5.312], [5.694, 3.601, 13.502], [9.579, 4.097, 13.181], [8.003, 7.577, 6.737], [0.567, 2.962, 7.301], [3.082, 6.84, 7.832], [0.918, 1.828, 10.058], [7.867, 2.301, 6.909], [8.279, 9.181, 8.934], [9.19, 0.723, 5.169], [6.716, 6.516, 8.685], [3.444, 5.372, 5.728], [4.472, 10.071, 8.361], [1.948, 3.514, 6.727], [6.702, 1.374, 13.095], [4.522, 0.009, 9.915], [2.856, 9.693, 5.958], [8.515, 6.31, 13.669], [8.268, 2.6, 11.18], [3.409, 5.834, 9.044], [6.597, 8.2, 10.682], [6.408, 2.377, 14.346], [8.104, 3.951, 8.929], [0.556, 2.949, 8.92], [3.469, 4.04, 6.677], [9.192, 9.046, 11.26], [7.447, 10.14, 6.704], [9.161, 0.711, 12.744], [5.106, 3.664, 11.978], [3.476, 0.049, 12.259], [1.349, 6.768, 11.067], [7.379, 9.829, 16.613], [3.98, 4.497, 8.182], [5.157, 0.792, 7.536], [2.072, 5.76, 9.982], [7.283, 0.226, 10.871], [3.723, 0.972, 10.932], [7.414, 4.981, 6.641], [7.788, 9.272, 10.442], [0.994, 10.076, 12.173], [9.216, 9.247, 17.504], [9.891, 10.107, 15.081], [7.566, 1.092, 19.476], [4.265, 2.008, 17.86], [5.801, 0.177, 19.016], [9.248, 5.603, 19.705], [10.209, 8.239, 13.384], [2.547, 7.684, 19.957], [1.764, 5.297, 19.189], [9.172, 2.34, 19.949], [2.238, 9.295, 23.546], [4.046, 4.376, 19.022], [2.236, 2.611, 22.02], [2.25, 3.508, 18.097], [5.735, 7.86, 22.026], [0.289, 1.378, 19.142], [3.986, 6.457, 21.54], [3.745, 9.903, 17.816], [9.237, 9.291, 23.55], [7.486, 8.979, 21.733], [2.235, 1.235, 23.493], [8.059, 7.989, 18.494], [2.377, 7.048, 12.322], [3.988, -0.054, 23.118], [5.414, 0.266, 16.886], [7.43, 6.431, 19.335], [2.236, 6.486, 23.495], [0.486, 8.978, 21.73], [0.489, 6.458, 21.539], [7.48, 9.127, 13.781], [0.486, 3.729, 21.727], [5.736, 2.612, 22.02], [7.487, -0.056, 23.119], [2.234, 4.044, 23.547], [7.484, 6.459, 21.54], [7.344, 2.234, 17.758], [3.985, 1.208, 21.536], [7.487, 5.195, 23.119], [0.489, 1.207, 21.534], [9.236, 2.611, 22.02], [9.386, 7.688, 16.023], [5.738, 4.04, 23.549], [5.641, 7.308, 19.909], [3.986, 5.195, 23.121], [7.488, 1.207, 21.536], [2.156, 8.725, 18.29], [0.487, 5.194, 23.118], [9.237, 6.482, 23.493], [0.672, 8.202, 15.064], [3.987, 3.729, 21.732], [9.162, -0.185, 19.299], [9.236, 7.861, 22.024], [3.119, 4.377, 16.506], [3.989, 8.981, 21.729], [9.236, 1.231, 23.489], [6.452, 5.235, 18.158], [2.237, 7.862, 22.023], [3.675, 0.797, 19.368], [0.487, -0.054, 23.116], [1.839, -0.187, 19.484], [3.955, 6.298, 19.421], [0.284, 7.742, 18.714], [5.736, 9.289, 23.554], [2.25, 2.348, 19.856], [9.237, 4.042, 23.547], [0.854, 9.344, 16.867], [5.684, 3.426, 18.227], [5.097, 9.34, 15.515], [0.936, 0.811, 15.835], [5.737, 1.229, 23.487], [7.487, 3.729, 21.73], [5.734, 6.48, 23.495], [3.108, 6.044, 16.071], [9.069, 3.003, 16.611], [6.689, 8.732, 15.293], [0.343, 6.21, 19.575], [6.798, 7.029, 15.687], [0.992, 8.201, 10.35], [9.825, 0.957, 17.269], [1.863, 1.519, 17.43], [7.759, 2.807, 15.098], [3.176, 5.725, 13.158], [8.84, 4.993, 16.392], [5.464, 1.702, 15.472], [0.731, 3.101, 13.361], [3.477, 7.049, 17.524], [1.499, 6.557, 15.687], [8.392, 6.33, 15.414], [9.142, 9.631, 13.536], [4.016, 6.321, 14.585], [0.078, 2.566, 15.306], [2.026, 4.517, 13.624], [0.224, 3.295, 18.088], [4.153, 4.958, 11.966], [5.981, 2.623, 19.963], [0.719, 2.5, 11.49]]}, "run_times": ["melt and quench of 2 cells with the learned potential PET-MAD, 64 runs (168 atoms): 2,061 to 5,232 s each on 4 vCPUs (AMD EPYC, Intel Xeon).", "r²SCAN relaxation, 128 runs (168 atoms): 105 to 713 s each on 16 vCPUs (AMD EPYC, Intel Xeon).", "HSE06 single point, 3 runs (168 atoms): 410 to 518 s each on 16 vCPUs (AMD EPYC)."]}